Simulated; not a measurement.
{"formula": "Ca3PtZn2", "space_group": "Pnma", "property": "electric field gradients and quadrupole couplings", "method": {"name": "r²SCAN", "program": "dft", "known_error": "These runs use's own PAW data, which differ from the ground state's."}, "notes": ["The gradients are for atoms at rest. Vzz is the tensor's principal value of largest size. A coupling is the size of eQVzz/h, for the isotope's tabulated quadrupole moment Q (Stone, IAEA, INDC(NDS)-0833, 2021). A site's number counts its element's sites in the structure's order.", "Spin–orbit coupling is left out, which can move the gradients at and beside Pt. In our tests it moved some heavy elements' by next to nothing, and Bi's in Bi₂Se₃ by over half.", "We haven't compared a gradient at Pt with measurement, so the known error doesn't cover it."], "values": {"sites": {"Ca1": {"Vzz_1e21_V_per_m2": -1.4, "asymmetry": 0.63, "isotope": "43Ca", "quadrupole_coupling_size_MHz": 1.39, "highest_NQR_line_MHz": 0.284}, "Ca2": {"Vzz_1e21_V_per_m2": 1.79, "asymmetry": 0.66, "isotope": "43Ca", "quadrupole_coupling_size_MHz": 1.77, "highest_NQR_line_MHz": 0.362}, "Ca3": {"Vzz_1e21_V_per_m2": 2.25, "asymmetry": 0.7, "isotope": "43Ca", "quadrupole_coupling_size_MHz": 2.22, "highest_NQR_line_MHz": 0.451}, "Pt": {"Vzz_1e21_V_per_m2": 15.2, "asymmetry": 0.34, "Vzz_axis": "at 87° to its shortest bond (to Zn)"}, "Zn1": {"Vzz_1e21_V_per_m2": -5.96, "asymmetry": 0.29, "isotope": "67Zn", "quadrupole_coupling_size_MHz": 17.6, "highest_NQR_line_MHz": 5.19}, "Zn2": {"Vzz_1e21_V_per_m2": 6.86, "asymmetry": 0.68, "isotope": "67Zn", "quadrupole_coupling_size_MHz": 20.2, "highest_NQR_line_MHz": 5.65}}}, "structure": {"cell": {"a": 12.025, "b": 4.287, "c": 12.039}, "sites": [["Ca", "4c", 0.0535, 0.25, 0.1255], ["Ca", "4c", 0.2215, 0.25, 0.7945], ["Ca", "4c", 0.3856, 0.25, 0.0515], ["Pt", "4c", 0.1237, 0.25, 0.3695], ["Zn", "4c", 0.2988, 0.25, 0.4923], ["Zn", "4c", 0.4785, 0.25, 0.8107]], "relaxed_in": "r²SCAN", "starting_structure": "a calculated one from the Alexandria database"}, "ground_state": {"method": "r²SCAN", "program": "dft", "energy_above_hull_meV_per_atom": 30, "magnetic_order": "none"}, "notes_on_the_results": {"notes": ["By Löwdin's projections in the DFT code, Pt's d orbitals hold 9.28 electrons, and dxy + dx²−y² − (dxz + dyz)/2 − dz² is −0.02, with z along the axis of Vzz. These counts move charge from anions to cations, so they compare only between sites with like neighbours, and to about 0.03 electron. A positive imbalance makes Vzz more positive, but uneven p orbitals, which aren't counted, often outweigh it.", "The gradient at Pt is what is left of large parts that cancel.", "At Ca1, Ca2, Ca3, Zn1 and Zn2, a coarser mesh of k-points may change the gradient by up to a quarter, or by 0.04 × 10²¹ V/m² where it is small."]}, "run_times": {"this_property": ["r²SCAN single point with electric field gradients (24 atoms, 320 k-points): 72 s on 16 vCPUs (Intel Xeon).", "r²SCAN single point with electric field gradients on a coarser k-mesh as a check (24 atoms, 144 k-points): 2.7 min on 4 vCPUs (Intel Xeon).", "r²SCAN single point (24 atoms, 144 k-points): 33 s on 16 vCPUs (AMD EPYC).", "Together these used 39 vCPU-minutes."]}}